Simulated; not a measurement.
{"material": "amorphous Si₆₅Al₂₃Ca₁₂ oxynitride with 36% N", "family": "silicate glasses and oxynitrides", "design": {"base": "Si", "second": "Ca", "second_percent": 12, "third": "Al", "third_percent": 23, "fourth": null, "fourth_percent": 0, "nitrogen": 36}, "nominal_atomic_percent": {"Al": 9.22, "Ca": 4.81, "N": 21.58, "O": 38.36, "Si": 26.04}, "method": "One cell of this glass, which learned potentials quenched from the melt and DFT then relaxed. One cell's values scatter about the glass's. Springs kept the hot anions from pairing. So fast a quench leaves more disorder than a real glass has, and the composition may really crystallise or unmix. VASP then calculated the cells in r²SCAN+rVV10 at one k-point, without spin. A cell counts as relaxed if no force is over 0.15 eV/Å. A learned potential proposes how the ions follow a strain or a field, and directions in which it slides are pinned. That can leave one cell's modulus a fifth too high. The moduli are Voigt's averages, an upper bound. Neighbours are counted within 1.32 times the cation's usual distance to its three nearest anions, and their means are over the cations. The mean bond length averages each kind of bond's median. The formation energy is from the elements' crystals and molecules, whose runs had their own cutoff and k-meshes, with no correction. The electrons' responses are plain r²SCAN's. The spectrum is of independent electrons on a finer mesh, with the empty bands raised by HSE06's shift. Tauc's line is fitted where α is 30,000 to 200,000 per cm, and no gap is given where it ends well below the cells' lowest transitions. The index is at 633 nm, from ε∞ in a finite field, with that spectrum's dispersion.", "check_against_measurements": {"summary": "Against measurements on dense films and bulk glasses of oxides and oxynitrides, this method's mean error, and its root-mean-square error in a change, were: density 1% low and 5% (45 cases); Young's modulus 18% low and 21% (29 cases); index 1% high and 3% (34 cases); dielectric constant κ 3% low and 37% (76 cases); Tauc gap 13% low and 23% (31 cases, and 1 with no value). Over amorphous materials of all sorts, they were 1% high and 2% for 50 bond lengths, and 1% high and 13% for 53 coordination numbers. No formation energy or thermal conductivity was compared.", "properties": {"density": {"bar": "met", "least_change_taken_as_resolved": "12%"}, "Young's modulus": {"bar": "missed, with an error in a change of 21% (23% among films), against a bar of 11% and 64% for predicting no change", "least_change_taken_as_resolved": "26%"}, "refractive index": {"bar": "missed, with an error in a change of 4.1% among films, against a bar of 3.5% and 19% for predicting no change", "least_change_taken_as_resolved": "7%"}, "dielectric constant κ": {"bar": "missed, with an error in a change of 37% (45% among films), against a bar of 15% and 90% for predicting no change", "least_change_taken_as_resolved": "57%"}, "Tauc gap": {"bar": "missed, with an error in a change of 23%, against a bar of 9% and 39% for predicting no change", "least_change_taken_as_resolved": "26%"}, "mean bond length": {"bar": "missed, with an error in a change of 2.7% among films, against a bar of 2% and 22% for predicting no change", "least_change_taken_as_resolved": "4%"}, "mean coordination number": {"bar": "missed, with an error in a change of 13% (15% among films), against a bar of 10% and 69% for predicting no change", "least_change_taken_as_resolved": "17%"}}}, "atoms_in_the_cell": {"Al": 9, "Ca": 4, "N": 21, "O": 38, "Si": 26}, "density_g_per_cm3": 2.729, "youngs_modulus_gpa": 133.992, "mean_coordination": 4.256, "mean_bond_length_angstrom": 1.832, "formation_energy_ev_per_atom": -2.338, "bulk_modulus_gpa": 103.643, "shear_modulus_gpa": 52.156, "failures": [], "structure_from_the_learned_potential": {"cubic_cell_side_angstrom": 10.754, "positions_angstrom": {"Al": [[9.73, 4.705, 9.123], [9.832, 1.641, 9.949], [2.475, 3.998, 5.91], [7.96, 1.264, 7.441], [0.692, 3.783, 0.836], [2.593, 0.714, 6.064], [1.322, 8.75, 5.812], [6.652, 8.757, 3.343], [10.532, 9.99, 0.652]], "Ca": [[7.996, 7.332, 6.186], [9.242, 2.369, 2.44], [5.18, 0.894, 3.603], [9.287, 6.544, 1.775]], "N": [[3.066, 8.437, 5.352], [4.077, 4.381, 5.063], [3.89, 6.964, 7.47], [5.885, 0.965, 10.742], [6.601, 0.535, 5.415], [5.888, 5.027, 7.218], [2.014, 2.369, 6.546], [0.874, 4.527, 5.04], [8.172, 9.061, 4.433], [0.375, 8.964, 4.324], [10.394, 6.418, 9.605], [1.798, 4.978, 0.079], [2.479, 8.912, 2.603], [9.199, 0.565, 3.801], [3.874, 2.915, 0.139], [5.832, 6.496, 9.568], [8.273, 1.166, 9.26], [9.089, 0.141, 6.56], [6.661, 9.357, 10.167], [7.915, 4.638, 9.064], [0.147, 1.177, 8.484]], "O": [[9.686, 5.974, 6.583], [2.493, 4.989, 2.943], [7.666, 2.899, 6.933], [5.403, 6.834, 5.324], [10.618, 3.818, 7.687], [3.446, 0.603, 1.721], [2.186, 7.163, 9.414], [6.479, 10.004, 2.047], [5.81, 2.879, 8.825], [10.186, 9.064, 2.188], [3.839, 4.824, 8.982], [6.284, 3.99, 0.302], [6.433, 0.237, 7.981], [10.721, 4.372, 2.347], [3.062, 0.204, 4.398], [4.989, 9.26, 3.814], [5.597, 8.941, 6.63], [1.194, 10.386, 6.581], [1.149, 7.576, 7.026], [0.468, 6.656, 3.371], [4.23, 9.368, 0.542], [6.801, 4.907, 4.655], [1.798, 5.246, 7.245], [9.582, 8.839, 10.525], [1.922, 2.99, 9.165], [1.563, 2.426, 1.461], [0.887, 7.378, 1.111], [8.158, 7.761, 8.603], [3.926, 2.801, 2.831], [7.679, 6.65, 0.215], [1.508, 10.043, 0.358], [5.191, 5.137, 2.668], [4.139, 0.393, 6.78], [7.973, 4.696, 2.342], [10.127, 3.417, 10.424], [7.022, 7.056, 2.944], [9.961, 0.877, 0.764], [10.328, 9.131, 8.145]], "Si": [[1.158, 6.52, 10.507], [4.43, 7.882, 6.145], [6.931, 5.29, 10.286], [3.129, 2.178, 1.49], [4.872, 5.885, 8.332], [2.883, 4.0, 9.971], [2.24, 6.788, 7.837], [5.616, 10.598, 6.611], [8.187, 10.752, 5.093], [6.96, 0.233, 9.561], [9.72, 9.688, 3.727], [5.502, 2.643, 10.41], [6.889, 3.815, 7.968], [5.487, 5.195, 5.581], [1.043, 2.482, 7.914], [9.732, 8.007, 9.167], [5.689, 10.09, 0.642], [2.829, 9.874, 1.22], [0.902, 8.173, 2.791], [3.375, 9.376, 4.003], [3.933, 4.379, 3.351], [6.769, 5.438, 3.078], [10.508, 10.618, 7.456], [7.009, 7.74, 9.809], [0.186, 5.042, 6.501], [0.944, 5.106, 3.471]]}}, "structure_relaxed_by_dft": {"cubic_cell_side_angstrom": 10.74, "positions_angstrom": {"Al": [[9.719, 4.7, 9.114], [9.825, 1.649, 9.946], [2.476, 3.994, 5.914], [7.958, 1.28, 7.434], [0.69, 3.772, 0.841], [2.593, 0.715, 6.063], [1.309, 8.744, 5.81], [6.641, 8.734, 3.335], [10.515, 9.975, 0.648]], "Ca": [[7.937, 7.297, 6.192], [9.247, 2.366, 2.47], [5.191, 0.882, 3.577], [9.286, 6.533, 1.774]], "N": [[3.055, 8.436, 5.345], [4.073, 4.375, 5.056], [3.885, 6.963, 7.459], [5.88, 0.966, 10.727], [6.582, 0.529, 5.405], [5.889, 5.04, 7.21], [2.01, 2.366, 6.536], [0.875, 4.526, 5.041], [8.154, 9.033, 4.435], [0.368, 8.95, 4.318], [10.385, 6.411, 9.59], [1.799, 4.974, 0.085], [2.473, 8.907, 2.597], [9.172, 0.542, 3.791], [3.863, 2.901, 0.134], [5.828, 6.491, 9.563], [8.262, 1.205, 9.252], [9.073, 0.152, 6.55], [6.665, 9.354, 10.151], [7.906, 4.63, 9.054], [0.15, 1.17, 8.479]], "O": [[9.65, 5.964, 6.581], [2.49, 4.984, 2.935], [7.656, 2.903, 6.901], [5.39, 6.835, 5.307], [10.6, 3.817, 7.683], [3.46, 0.587, 1.714], [2.184, 7.166, 9.406], [6.468, 9.987, 2.044], [5.795, 2.882, 8.8], [10.174, 9.044, 2.18], [3.838, 4.82, 8.973], [6.27, 3.984, 0.303], [6.448, 0.241, 7.968], [10.705, 4.37, 2.347], [3.075, 0.219, 4.397], [4.984, 9.245, 3.803], [5.598, 8.929, 6.626], [1.191, 10.379, 6.567], [1.14, 7.552, 7.007], [0.456, 6.646, 3.37], [4.224, 9.338, 0.519], [6.804, 4.922, 4.651], [1.795, 5.238, 7.243], [9.565, 8.831, 10.498], [1.914, 2.985, 9.159], [1.559, 2.417, 1.475], [0.889, 7.368, 1.116], [8.145, 7.742, 8.581], [3.923, 2.79, 2.827], [7.683, 6.641, 0.219], [1.505, 10.025, 0.342], [5.187, 5.126, 2.661], [4.123, 0.377, 6.804], [7.965, 4.675, 2.325], [10.12, 3.418, 10.409], [7.023, 7.044, 2.92], [9.947, 0.877, 0.772], [10.307, 9.114, 8.116]], "Si": [[1.161, 6.511, 10.497], [4.419, 7.881, 6.135], [6.927, 5.282, 10.277], [3.128, 2.166, 1.486], [4.862, 5.888, 8.326], [2.878, 3.996, 9.958], [2.237, 6.778, 7.829], [5.607, 10.588, 6.611], [8.166, 10.731, 5.088], [6.968, 0.246, 9.553], [9.692, 9.654, 3.721], [5.489, 2.64, 10.385], [6.885, 3.815, 7.95], [5.48, 5.194, 5.575], [1.045, 2.473, 7.903], [9.72, 7.989, 9.143], [5.677, 10.076, 0.634], [2.828, 9.847, 1.206], [0.899, 8.162, 2.786], [3.369, 9.37, 3.996], [3.93, 4.371, 3.348], [6.766, 5.428, 3.067], [10.49, 10.609, 7.442], [7.003, 7.732, 9.8], [0.177, 5.042, 6.494], [0.944, 5.1, 3.472]]}}, "run_times": ["melt and quench on the learned potential PET-MAD-S 1.6 (with VASP's single points, to correct its pressure), 6 runs (97 to 98 atoms): 6,824 to 7,928 s each on 4 vCPUs (AMD EPYC).", "r²SCAN+rVV10 relaxation in VASP, 6 runs (97 to 98 atoms): 292 to 750 s each on 16 vCPUs (AMD EPYC).", "r²SCAN response to a field in VASP, 4 runs (97 to 98 atoms): 672 to 1,378 s each on 16 vCPUs (AMD EPYC, Intel Xeon).", "r²SCAN+rVV10 force constants in VASP, 4 runs (97 to 98 atoms): 431 to 595 s each on 16 vCPUs (AMD EPYC, Intel Xeon).", "r²SCAN+rVV10 elastic constants in VASP, 6 runs (97 to 98 atoms): 663 to 1,103 s each on 16 vCPUs (AMD EPYC).", "HSE06 levels in VASP, 4 runs (97 to 98 atoms): 140 to 202 s each on 16 vCPUs (AMD EPYC).", "r²SCAN optical spectrum in VASP, 4 runs (97 to 98 atoms): 498 to 550 s each on 16 vCPUs (AMD EPYC)."]}